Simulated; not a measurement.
{"what": "Modifying a surface, as before an etch: added HCl, on bare GaAs(110)", "coverage": "9 HCl molecules in the cell, which is 6.7 per nm², or 3/2 for each (1×1) cell of the unreconstructed face", "series": "The coverage changes, through 1, 3, 6, 9 and 12 in the cell.", "method": "Plane-wave PAW DFT in our DFT code, with a smooth cutoff centred on 570 eV, a Γ-centred 3×3 mesh, a dipole correction, and Gaussian smearing of 0.02 eV, extrapolated to zero. Slabs and gases were relaxed in r²SCAN+rVV10. RPBE, rev-vdW-DF2 and HSE06 are single points on the r²SCAN+rVV10 structures and lattice, and of those only rev-vdW-DF2 has dispersion. The cell keeps the untreated lattice, so a modified layer can be strained. Energies have no zero-point, thermal or spin–orbit terms, and none is a barrier. Each slab's energy had a search for lower electronic states, spin-polarised ones included (a lighter one in HSE06). Each gas is the lowest of a few shapes, in each functional's own lowest spin, which needn't be the measured ground state.", "starting_surface": "Ga₃₀As₃₀, over 135.3 Å². The slab was cut from the bulk crystal, with 5 atomic layers and a bare, relaxed back. The lowest 2 are held.", "search": "Basin hopping with short anneals, on the learned potentials PET-MAD-XS and PET-MAD-S (1.6), which have no spin, tried 19,614 structures, with the added atoms on the surface, in its bonds and beneath it. From the lowest, 200 more were tried on another learned potential. In at least one round the lowest there didn't count, as part of its layer had come off or stood too high. The lowest structures on like materials, at a neighbouring coverage (after a further search) and with other added elements were also tried here, first on a learned potential. The surface's own atoms could move, but none was added or lost. A structure didn't count if a molecule had come off (but for a hydride that hydrogen bonds hold), if two like added atoms had bonded, if one lay among the held atoms, or if it stood over 6 Å above the starting top. DFT calculated 19 of them and relaxed 9, with PET-MAD-S choosing the optimiser's steps. The lowest in this cell needn't be the real surface's form, nor one that it can reach.", "known_errors": "This kind's check against measurements passed for structures, and missed for energies and levels. In r²SCAN+rVV10, 25 bond lengths of adatoms on metals, Si and Ge were off by a mean 1.3% (0.03 Å), and the commonest site was right in all 30 layers, though for I on Ni(100) the lowest structure was a rebuilt one, and not the measured overlayer. It overbound H, O, Cl and I on metals by a mean 12% of the bond to the free atom (0.41 eV in 14 cases, against a mark of 8%), and by 28% in the four with a halogen. On those 14, rev-vdW-DF2 erred by 12% and RPBE by 5%. They take the lowest calculated coverage, which can be below the measured one. In r²SCAN+rVV10, eight changes of a work function, ionisation energy or electron affinity were off by a mean 38% (0.51 eV, against a mark of 25%), and 11 of 12 measured signs were right. The largest error was 87% (2.6 eV), for O on diamond, where the search found a rebuilt layer that the real surface needn't have. No binding energy was checked on a semiconductor. Against nine measured enthalpies of reactions among main-group gases, the bare electronic energies were off by a mean 2% (0.16 eV) in r²SCAN+rVV10, 8% in RPBE, 5% in rev-vdW-DF2 and 2% in HSE06. Against four of tungsten's fluorides, which also lack spin–orbit coupling, r²SCAN+rVV10 overbound by a mean 7% (0.9 eV). Removal energies haven't been checked against measurements, and aren't etch rates. They can jump by several eV between coverages, with how well the hole heals. Of about 1,600 whose remaining atoms another calculation also reached, a fifth were over 10% lower with the rest in its lowest known form. RPBE's removal energies can be far below the others'. In one test each on Si, TiN and HfO₂, relaxing the slabs in RPBE at its own volume raised them by 1, 5 and 19% (up to 0.65 eV), which closed under a fifth of that difference. A second search, twice as hard and from another seed, ended over 0.05 eV a cell above or below the first in 3 of 78 plain overlayers, and in 33 of 76 rebuilt layers. Those 33 differed by a median 3% of the mean reaction energy (0.04 eV), and four by over 10%. On the same structures and one k-point, VASP differed from our DFT code by a mean 0.7% in both 173 reaction energies (0.01 eV) and 100 removal energies (0.03 eV). Lower structures can still have been missed. A rebuilt layer's shift of levels depends on the structure that its search ended in, which all the methods share. In 76 such layers a second search moved it by a mean 22% (0.24 eV) in r²SCAN+rVV10, and by up to 2 eV, with a change of sign. It moved 78 plain overlayers' shifts by a mean 4%, and seven of those by 0.05 to 0.5 eV.", "lowest_structure_in_r²SCAN+rVV10": "Back bonds broken in the cell: 6. Added atoms that lie beneath a neighbour: 0. Atoms other than H, N, O, S and halogens that lie over 1.2 Å from the starting places that they best match: 3 As (up to 6.5 Å; 3 lifted by over 1.5 Å, and at most 3.2) and 3 Ga (up to 4.8 Å; 3 lifted by over 1.5 Å, and at most 2.5). Still whole: 0 of the 9 HCl. New bonds among the surface's own atoms: 3 As–Ga. A structure with no broken back bond, and no added atom beneath a neighbour, is within 0.01 eV for each added atom, which is too near to rank.", "reaction_energies_eV (negative is downhill)": [{"reaction": "HCl(g) → HCl(surface, split or whole)", "mean_from_the_starting_surface": {"r²SCAN+rVV10": -1.09, "RPBE": -0.53, "rev-vdW-DF2": -0.89, "HSE06": -0.85}, "methods_on_its_sign": "they agree", "mean_from_6_to_9_in_the_cell": {"r²SCAN+rVV10": -0.26, "RPBE": 0.03, "rev-vdW-DF2": -0.18, "HSE06": -0.09}}], "taking_off_an_atom": {"about": "The energy to take one atom of the surface into the gas, alone or with ligands from within 5 Å. PET-MAD-S ranked up to 12 unlike atoms that have enough within that reach, mostly with only their own and the nearest others, and DFT relaxed what the easiest of those left behind. That had no further search, so each value is an upper bound on its reaction's energy in this cell. A lone atom was taken from a modified site. Bonds and moves are net changes, since a like atom can drop into the hole. Only these products were tried.", "from_this_surface": [{"leaves_as": "GaCl(g)", "its_unpaired_electrons_in_r²SCAN+rVV10": 0, "energy_eV": {"r²SCAN+rVV10": 2.43, "RPBE": 0.98, "rev-vdW-DF2": 1.69, "HSE06": 1.91}, "methods_on_the_sign": "they agree", "bonds_cut": {"As–Ga": 3}, "net_bonds_gained_by_the_rest": {"As–As": 1}, "its_ligands": "It had 1 of its 1 ligand already.", "atoms_tried": 1, "largest_move_of_the_rest_Å": 2.99}, {"leaves_as": "GaCl₃(g)", "its_unpaired_electrons_in_r²SCAN+rVV10": 0, "energy_eV": {"r²SCAN+rVV10": 2.93, "RPBE": 0.75, "rev-vdW-DF2": 2.27, "HSE06": 2.02}, "methods_on_the_sign": "they agree", "bonds_cut": {"Ga–Cl": 2, "As–Ga": 3}, "its_ligands": "It had 1 of its 3 ligands, and took 2 from other atoms.", "atoms_tried": 1, "largest_move_of_the_rest_Å": 1.73}, {"leaves_as": "AsCl₃(g)", "its_unpaired_electrons_in_r²SCAN+rVV10": 0, "energy_eV": {"r²SCAN+rVV10": 4.4, "RPBE": 2.3, "rev-vdW-DF2": 3.3, "HSE06": 3.62}, "methods_on_the_sign": "they agree", "bonds_cut": {"Ga–Cl": 3, "As–Ga": 2, "As–H": 2}, "net_bonds_gained_by_the_rest": {"Ga–Cl": 1, "Ga–H": 2}, "its_ligands": "It had none of its 3 ligands, and took 3 from other atoms.", "atoms_tried": 1, "largest_move_of_the_rest_Å": 3.15}], "from_the_starting_surface": [{"leaves_as": "Ga(g)", "its_unpaired_electrons_in_r²SCAN+rVV10": 1, "energy_eV": {"r²SCAN+rVV10": 5.01, "RPBE": 3.89, "rev-vdW-DF2": 4.36, "HSE06": 4.7}, "methods_on_the_sign": "they agree", "bonds_cut": {"As–Ga": 3}, "net_bonds_gained_by_the_rest": {"As–As": 1}, "atoms_tried": 2, "largest_move_of_the_rest_Å": 1.27}]}, "the_modified_layer": {"about": "All in r²SCAN+rVV10, as means over each group. For the surface's own atoms, two numbers are the values before and after the modification. Bonds are judged by distance. A back bond joins two of the starting surface's atoms, other than H and terminal groups, and counts as broken once it's 25% longer or another atom has gone into it. ICOHP (more negative for a stronger covalent bond, and not a bond energy) and the bond order ICOBI come from our DFT code's own, still provisional projection, and compare only between bonds of the same elements. Bader's charges are left out where their basins are in doubt. Löwdin's depend on the projection, and show only trends.", "added_atoms": [{"atoms": "9 Cl, bonded to 1 Ga", "height_over_those_Å": 1.16, "Bader_charge_e": -0.6, "Löwdin_charge_e": -0.26, "Cl–Ga": {"length_Å": 2.171, "ICOHP_eV": -6.54, "ICOBI": 0.88}}, {"atoms": "9 H, bonded to 1 As", "height_over_those_Å": 1.03, "Bader_charge_e": -0.16, "Löwdin_charge_e": 0.07, "H–As": {"length_Å": 1.5, "ICOHP_eV": -6.21, "ICOBI": 0.94}}], "lowest_and_highest_added_atom_over_the_starting_top_Å": [-1.04, 4.29], "mean_distance_to_the_nearest_like_added_atom_Å": {"H": 2.88, "Cl": 3.57}, "the_surface's_atoms": [{"atoms": "3 As, bonded to 1 H of the added atoms", "rise_Å": -0.03, "Bader_charge_e": [-0.76, -0.29], "change_of_Löwdin_charge_e": 0.15, "back_bonds_an_atom": {"before": 4.0, "kept": 3.0, "broken": 1.0}, "kept_back_bonds": {"to": "Ga", "length_Å": [2.454, 2.439], "ICOHP_eV": [-4.91, -5.09], "ICOBI": [0.791, 0.822]}}, {"atoms": "3 lifted As, bonded to 2 H of the added atoms", "rise_Å": 3.17, "Bader_charge_e": [-0.63, 0.22], "change_of_Löwdin_charge_e": 0.35, "back_bonds_an_atom": {"before": 3.0, "kept": 2.0, "broken": 1.0}, "kept_back_bonds": {"to": "Ga", "length_Å": [2.417, 2.447], "ICOHP_eV": [-5.55, -4.79], "ICOBI": [0.986, 0.759]}}, {"atoms": "6 Ga, bonded to 1 Cl of the added atoms", "rise_Å": 0.14, "Bader_charge_e": [0.7, 1.03], "change_of_Löwdin_charge_e": 0.11, "back_bonds_an_atom": {"before": 3.5, "kept": 3.0, "broken": 0.5}, "kept_back_bonds": {"to": "As", "length_Å": [2.438, 2.432], "ICOHP_eV": [-5.17, -5.0], "ICOBI": [0.862, 0.782]}}, {"atoms": "3 lifted Ga, bonded to 1 Cl of the added atoms", "rise_Å": 2.5, "Bader_charge_e": [0.68, 1.05], "change_of_Löwdin_charge_e": 0.05, "back_bonds_an_atom": {"before": 3.0, "kept": 2.0, "broken": 1.0, "new": {"As": 1.0}}, "kept_back_bonds": {"to": "As", "length_Å": [2.417, 2.447], "ICOHP_eV": [-5.55, -4.79], "ICOBI": [0.986, 0.759]}}], "broken_back_bonds_in_the_cell": 6}, "levels_eV": {"about": "The edges are the highest filled and lowest empty levels on the mesh, from the vacuum over the top face. The whole slab's are often states of its untreated back, so the upper half's take only levels with a third or more of their weight above about the starting slab's middle, and can jump by 1 eV or more as a level crosses that share. They are a thin slab's, which may be surface states, and aren't the bulk's ionisation energy or electron affinity.", "edges": {"r²SCAN+rVV10": {"before": {"whole_slab": [-5.17, -4.08], "upper_half": [-5.17, -4.08]}, "after": {"whole_slab": [-4.76, -3.44], "upper_half": [-4.76, -3.1]}}, "HSE06": {"before": {"whole_slab": [-5.33, -3.91], "upper_half": [-5.33, -3.91]}, "after": {"whole_slab": [-4.98, -3.3], "upper_half": [-4.98, -2.91]}}}, "rise_of_the_vacuum_level_over_the_held_atoms'_potential": {"r²SCAN+rVV10": -0.47, "RPBE": -0.32, "rev-vdW-DF2": -0.34, "HSE06": -0.42}}, "other_structures": {"others_that_r²SCAN+rVV10_relaxed_to_within_0.01_to_0.2_eV_a_cell": 4, "some_with_other_sites_or_bonds (which needn't be the next lowest)": [{"r²SCAN+rVV10_energy_above_this_one_eV_a_cell": 0.04, "added_atoms": "6 Cl bonded to 1 Ga; 6 H bonded to 1 As; 3 Cl bonded to 1 H; 3 H bonded to 1 Cl. Broken bonds of the surface's own: 0."}]}, "structure": {"about": "Relaxed in r²SCAN+rVV10, in Cartesian Å, and without its 36 deepest atoms.", "cell": [[11.98, 0.0, 0.0], [0.0, 11.295, 0.0], [0.0, 0.0, 28.0]], "added": ["H 3.99 2.97 14.75", "H 7.98 2.97 14.75", "H 11.98 2.97 14.75", "H 11.97 0.68 14.38", "H 7.98 0.68 14.38", "H 3.99 0.68 14.38", "Cl 5.98 4.58 12.13", "Cl 1.99 4.58 12.13", "Cl 9.97 4.58 12.13", "Cl 0.00 10.10 12.08", "Cl 7.99 10.10 12.08", "Cl 4.00 10.10 12.08", "Cl 5.99 7.13 9.93", "Cl 9.98 7.13 9.93", "Cl 2.00 7.13 9.93", "H 11.98 5.05 9.42", "H 3.99 5.05 9.42", "H 7.99 5.05 9.42"], "others": ["As 3.99 1.97 13.63", "As 7.98 1.97 13.63", "As 11.98 1.97 13.63", "Ga 5.99 2.43 12.29", "Ga 1.99 2.43 12.29", "Ga 9.98 2.43 12.29", "Ga 0.00 11.18 10.18", "Ga 3.99 11.18 10.18", "Ga 7.99 11.18 10.18", "As 5.99 1.29 10.18", "As 2.00 1.29 10.18", "As 9.98 1.29 10.18", "Ga 5.99 2.79 8.26", "Ga 2.00 2.79 8.25", "Ga 9.98 2.79 8.25", "As 0.00 9.82 8.20", "As 3.99 9.82 8.20", "As 7.99 9.82 8.20", "As 0.00 4.19 8.20", "As 3.99 4.19 8.20", "As 7.99 4.19 8.20", "Ga 2.00 8.43 8.19", "Ga 5.99 8.43 8.19", "Ga 9.98 8.43 8.19"]}, "second_code": {"method": "r²SCAN+rVV10 single points on the same structures, in our DFT code and in VASP (600 eV), in eV. Both use one k-point, so they compare the codes and aren't converged values.", "HCl(g) → HCl(surface, split or whole)": {"our DFT code": -1.09, "VASP": -1.07}, "taking off GaCl₃(g)": {"our DFT code": 2.94, "VASP": 2.94}}, "run_times": ["r²SCAN+rVV10 relaxation of the starting surface in our DFT code, with other functionals' single points (60 atoms): 781 s on 16 vCPUs (AMD EPYC).", "r²SCAN+rVV10 relaxations of a gas in our DFT code, with other functionals' single points, 5 runs (1 to 4 atoms): 89 to 657 s each on 8 vCPUs (AMD EPYC).", "relaxations with the treatment undone, on the learned potential PET-MAD-S (1.6): 23 s on 16 vCPUs (AMD EPYC 9755).", "r²SCAN+rVV10 relaxations of the surfaces that products leave behind, in our DFT code, with other functionals' single points, 2 runs (59 to 74 atoms): 2,454 to 3,616 s each on 16 vCPUs (AMD EPYC, Intel Xeon 6975P-C).", "HSE06 single points in our DFT code, from r²SCAN+rVV10's states (60 atoms): 89 s on one H200.", "basin hopping on the learned potentials PET-MAD-XS and PET-MAD-S (1.6), 3 runs (78 atoms): 1,753 to 2,433 s each on 16 vCPUs (AMD EPYC, Intel Xeon).", "relaxations with a learned potential, and not DFT, 4 runs (78 atoms): 1 to 47 s each on one shared H100.", "r²SCAN+rVV10 relaxations of a coverage's candidates in our DFT code, with other functionals' single points (78 atoms): 5,619 s on 16 vCPUs (Intel Xeon).", "r²SCAN+rVV10 relaxations of the surfaces that products leave behind, in our DFT code, with other functionals' single points (76 atoms): 4,203 s on 32 vCPUs (Intel Xeon).", "HSE06 single points in our DFT code, from r²SCAN+rVV10's states (78 atoms): 188 s on one H100.", "single point with r²SCAN+rVV10 in our DFT code, 3 runs (60 to 78 atoms): 98 to 154 s each on 16 vCPUs (AMD EPYC, Intel Xeon)."]}